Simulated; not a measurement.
{"formula": "Cu2TiSn", "space_group": "P4/mmm", "property": "Mössbauer parameters", "of": {"nucleus": "119Sn"}, "method": {"name": "r²SCAN", "program": "dft", "known_error": "In our tests its isomer shifts missed 27 measured ones by 0.12 mm/s on average, and its splittings were typically a quarter off, and too large for tin(II)."}, "notes": ["The parameters are for atoms at rest. Velocities are for the γ ray of 23.87 keV. The splitting has the sign of eQVzz, for the excited level's tabulated quadrupole moment Q of −132 mb (Stone, IAEA, INDC(NDS)-0833, 2021).", "The hyperfine field rests on the calculated magnetic order, leaves out its orbital and dipolar parts, and isn't given as a value. At Sb in Pd₂MnSb it was 15% too large (Phys. Rev. C 13, OSTI 7362589).", "The isomer shift is against CaSnO₃ or SnO₂, from the density at the nucleus by a straight line that is fitted to the measured shifts of 27 sites. How well it ranks similar crystals hasn't been tested.", "Spin–orbit coupling is left out, which can move the gradients at and beside Sn. In our tests it moved some heavy elements' by next to nothing, and Bi's in Bi₂Se₃ by over half.", "The gradients are those of the magnetic state, whose order, uneven filling of the orbitals or slight distortion can give a site a gradient or an asymmetry that the structure's symmetry forbids."], "caution": "The crystal's structure or ground state is in some doubt; see the notes after the results.", "structure": {"cell": {"a": 3.959, "c": 3.923}, "sites": [["Cu", "2e", 0, 0.5, 0.5], ["Ti", "1a", 0, 0, 0], ["Sn", "1c", 0.5, 0.5, 0]], "relaxed_in": "r²SCAN", "starting_structure": "a calculated one from the Alexandria database"}, "values": {"sites": {"Sn": {"isomer_shift_mm_per_s": 1.67, "quadrupole_splitting_mm_per_s": -1.48, "Vzz_1e21_V_per_m2": 17.9, "asymmetry": 0, "Vzz_axis": "along c", "contact_hyperfine_field_T": null}}}, "ground_state": {"method": "r²SCAN", "program": "dft", "energy_above_hull_meV_per_atom": 64, "magnetic_order": "antiferromagnetic"}, "notes_on_the_results": {"notes": ["At Sn the calculation gives a contact hyperfine field of zero.", "By Löwdin's projections, Sn's valence shell holds 1.47 s and 3.31 p electrons, of which the p orbital along the axis of Vzz holds 1.00 electrons, and the two across it 1.15 each on average. These counts move charge from anions to cations, so they compare only between sites with like neighbours, and to about 0.03 electron. In our tests an imbalance of under 0.2 electron followed the gradient poorly. In a few test crystals an s electron was worth about +3.6 mm/s of shift, and a p electron −0.4.", "The remaining notes are on the crystal's structure and ground state.", "Only some starts reach its moments, and DFT often gives such a metal moments that the real one lacks, so this one's may not be real."]}, "run_times": {"this_property": ["r²SCAN single point with electric field gradients, 2 runs (8 atoms, spin-polarised): 36 s (1,536 k-points) and 57 s (15×15×15 k-mesh) on 16 vCPUs (AMD EPYC).", "r²SCAN single point (8 atoms, 12×12×12 k-mesh, spin-polarised): 40 s on 16 vCPUs (AMD EPYC).", "Together these used 35 vCPU-minutes."]}}